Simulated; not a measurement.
{"formula": "CdSe", "space_group": "P6_3mc", "property": "a dopant's or impurity's charge states, levels and formation energy", "of": {"defect": "interstitial Cr"}, "series": ["Guests between the atoms in CdSe (P6_3mc)", "Cr between the atoms in different crystals"], "results": {"r²SCAN+rVV10": {"method": {"name": "r²SCAN+rVV10 supercell at one k-point, searched from several starting structures in PBEsol, corrected for its size, and set against HSE06's band edges, with the energies of the states that are stable or nearly so from a larger supercell of 96 atoms at four k-points", "program": "VASP 6.6.1 for the supercells and the alignment of the band edges, and our DFT code for the host's permittivities, gap in HSE06 and competing phases, with our own scripts for the search, the relaxations and the size correction", "known_error": "As it's run here, against 10 measured levels of interstitials (all in Si or Ge), this method was 0.08 eV off on average, or 7% of the gap (18% at worst), where guessing mid-gap is 27% off. Any that it didn't find in the gap (2) count as at its edge. That passed our mark. The tests of the method as it's run here weren't blind: the calculation, and our rules for which values count, were refined after results on those cases had been seen, though nothing was fitted to them. Formation energies were checked only for 8 interstitial 3d metals in Si, and were 0.43 eV (16%) from measured ones on average, and mostly too low.", "formation_energies": "They are VASP's, all lowered by 0.01 eV, which is our DFT code's difference from it on single points at a charge of +2, each with its own elements. That is because VASP's PAW files here are lighter."}, "values": {"host_band_gap_in_HSE06_eV": 1.58, "stable_charges": [2, 1, 0], "further_charges_may_be_stable": true, "transition_levels": [{"charges": "+2/+1", "above_valence_band_eV": 0.83, "below_conduction_band_eV": 0.76}, {"charges": "+1/0", "above_valence_band_eV": null, "below_conduction_band_eV": null}], "formation_energy_with_fermi_level_at_valence_band_top_eV": {"+3": -0.56, "+2": -0.66, "+1": 0.16, "0": null}, "formation_energy_with_fermi_level_in_mid_gap_eV": 0.92, "growth_for_these_energies": {"favours_the_defect": "most", "chemical_potentials_from_elements_at_0_K_eV": {"Cr": -0.02}, "in_equilibrium_with": ["elemental Cd", "solid CdCr₂Se₄ from the Materials Project"]}, "unpaired_electrons": {"+2": 4, "+1": 5}, "capture_of_a_carrier": {"check_of_the_relaxation_energy": {"method": "r²SCAN+rVV10 in VASP, on its own structures, corrected for each cell's size", "in_the_first_supercell_at_one_k_point_eV": 0.48, "in_96_atoms_with_four_k_points_eV": 0.37, "note": "If the defect's level is nearly degenerate, those four can hide a real Jahn–Teller distortion, and that cell's value may itself be too low."}, "charge_before": 1, "captures": "hole", "zero_phonon_line_eV": 0.83, "relaxation_energy_eV": 0.48, "mean_phonon_energy_meV": 14, "huang_rhys_factor": 34.3, "classical_barrier_to_nonradiative_capture_eV": 0.06, "emission_peak_if_radiative_eV": null, "emission_width_at_300_K_eV": null}}, "bader_charges": {"method": "Bader's partition of r²SCAN+rVV10's density in our DFT code, on VASP's structures and spins, in units of e. They are usually much smaller than formal charges.", "by_the_cell's_charge": {"+2": {"guest": 1.13, "nearest_neighbours": [{"element": "Cd", "count": 3, "mean_charge": 0.81, "in_the_perfect_crystal": 0.82}, {"element": "Se", "count": 6, "mean_charge": -0.86, "in_the_perfect_crystal": -0.82}]}, "+1": {"guest": 0.83, "nearest_neighbours": [{"element": "Cd", "count": 3, "mean_charge": 0.78, "in_the_perfect_crystal": 0.82}, {"element": "Se", "count": 6, "mean_charge": -0.86, "in_the_perfect_crystal": -0.82}]}}}, "second_code": {"method": "Our DFT code repeated the stable states in r²SCAN+rVV10 as single points on VASP's structures and spins, with its own PAW files and its own energies of the elements. It then searched each for a lower electronic state, with the spin free and the atoms held. The structures, the band edges, any change in a larger supercell and any hydrogen-like estimate are taken from the first calculation, so those aren't checked.", "levels_above_valence_band": {"(+2/+1)": {"VASP_eV": 0.83, "dft_eV": 0.88, "difference_as_percent_of_the_gap": 3.2}}, "formation_energy_from_the_elements_in_mid_gap": {"VASP_eV": 0.91, "dft_eV": 0.9, "difference_as_percent": -0.9}, "search_by_charge": {"+2": "It found no state more than 0.05 eV lower.", "+1": "It found no state more than 0.05 eV lower."}}}, "HSE06": {"method": {"name": "HSE06 supercell at one k-point, with the atoms relaxed from where r²SCAN+rVV10 left them after a search in PBEsol, and corrected for its size, with r²SCAN+rVV10's changes of energy in a larger supercell of 96 atoms at four k-points", "program": "Our DFT code, after the semilocal runs in VASP 6.6.1, with our own scripts for the search, the relaxations and the size correction", "known_error": "As it's run here, against 9 measured levels of interstitials (all in Si or Ge), this method was 0.13 eV off on average, or 12% of the gap (28% at worst), where guessing mid-gap is 26% off. Any that it didn't find in the gap (2) count as at its edge. That missed our pass mark, since it lacked over a fifth of the levels. It gave no value for 1 more. The tests of the method as it's run here weren't blind: the calculation, and our rules for which values count, were refined after results on those cases had been seen, though nothing was fitted to them."}, "values": {"host_band_gap_eV": 1.58, "stable_charges": [2, 1, 0], "further_charges_may_be_stable": true, "transition_levels": [{"charges": "+2/+1", "above_valence_band_eV": 0.87, "below_conduction_band_eV": 0.72}, {"charges": "+1/0", "above_valence_band_eV": null, "below_conduction_band_eV": null}], "capture_of_a_carrier": {"check_of_the_relaxation_energy": {"method": "r²SCAN+rVV10 in VASP, on its own structures, corrected for each cell's size", "in_the_first_supercell_at_one_k_point_eV": 0.48, "in_96_atoms_with_four_k_points_eV": 0.37, "note": "If the defect's level is nearly degenerate, those four can hide a real Jahn–Teller distortion, and that cell's value may itself be too low."}, "charge_before": 1, "captures": "hole", "zero_phonon_line_eV": 0.87, "relaxation_energy_eV": 0.53, "mean_phonon_energy_meV": 16, "huang_rhys_factor": 33.0, "classical_barrier_to_nonradiative_capture_eV": 0.05, "emission_peak_if_radiative_eV": null, "emission_width_at_300_K_eV": null}}}, "DD-RSH-CAM": {"method": {"name": "DD-RSH-CAM supercell at one k-point, with the atoms relaxed from where r²SCAN+rVV10 left them after a search in PBEsol, and corrected for its size, with r²SCAN+rVV10's changes of energy in a larger supercell of 96 atoms at four k-points", "program": "Our DFT code, after the semilocal runs in VASP 6.6.1, with our own scripts for the search, the relaxations and the size correction", "known_error": "As it's run here, against 9 measured levels of interstitials (all in Si or Ge), this method was 0.23 eV off on average, or 20% of the gap (54% at worst), and mostly too high, where guessing mid-gap is 26% off. Any that it didn't find in the gap (2) count as at its edge. That missed our pass mark, since it lacked over a fifth of the levels. It gave no value for 1 more. The tests of the method as it's run here weren't blind: the calculation, and our rules for which values count, were refined after results on those cases had been seen, though nothing was fitted to them."}, "values": {"host_band_gap_eV": 2.1, "stable_charges": [2, 1, 0], "further_charges_may_be_stable": true, "transition_levels": [{"charges": "+2/+1", "above_valence_band_eV": 1.37, "below_conduction_band_eV": 0.73}, {"charges": "+1/0", "above_valence_band_eV": null, "below_conduction_band_eV": null}], "capture_of_a_carrier": {"check_of_the_relaxation_energy": {"method": "r²SCAN+rVV10 in VASP, on its own structures, corrected for each cell's size", "in_the_first_supercell_at_one_k_point_eV": 0.48, "in_96_atoms_with_four_k_points_eV": 0.37, "note": "If the defect's level is nearly degenerate, those four can hide a real Jahn–Teller distortion, and that cell's value may itself be too low."}, "charge_before": 1, "captures": "hole", "zero_phonon_line_eV": 1.37, "relaxation_energy_eV": 0.56, "mean_phonon_energy_meV": 17, "huang_rhys_factor": 33.4, "classical_barrier_to_nonradiative_capture_eV": 0.29, "emission_peak_if_radiative_eV": 0.81, "emission_width_at_300_K_eV": 0.41}}}}, "agreement": "The functionals r²SCAN+rVV10, HSE06 and DD-RSH-CAM agree that this defect can turn positive (a donor level), and that it is stable at a charge of +2, +1 and 0. A level counts here however deep it is, and needn't dope the crystal. Further charges may be stable in each. The one level that can be compared is (+2/+1): r²SCAN+rVV10, HSE06 and DD-RSH-CAM put it 53%, 55% and 65% of the way up their gaps, and differ by 12% of the gap. Levels that aren't settled in r²SCAN+rVV10, HSE06 and DD-RSH-CAM are left out of this comparison, and may differ more. These results aren't independent: the hybrids start from r²SCAN+rVV10's structures and spins, or from each other's, and try no other charge, and r²SCAN+rVV10 takes HSE06's band edges.", "formation_energy_from_the_elements_in_mid_gap": {"about": "The guest comes from its element at 0 K, and any atom that it replaces returns to its own, so no compound limits their chemical potentials. The Fermi level is in the middle of HSE06's gap, and each method has its own lowest charge there. The elements have r²SCAN's structures and magnetic orders in each method, but for weak moments and moves worth under 0.05 eV, and any change that r²SCAN found in a larger supercell is added in each. Unless it's noted otherwise, the r²SCAN and rev-vdW-DF2 values are VASP's, shifted by our DFT code's difference from it on single points in r²SCAN. The HSE06 value comes from the same code and supercells as its levels, with no dispersion forces. The rev-vdW-DF2 value comes from single points in VASP on r²SCAN's structures and spins, at each charge within 0.5 eV of the lowest in r²SCAN. HSE06's and rev-vdW-DF2's formation energies haven't been checked against measurements. HSE06's value rests on elemental Cr, and a hybrid is poorly suited to a magnetic metal.", "r²SCAN+rVV10": {"program": "VASP, shifted towards our DFT code", "charge": 2, "energy_eV": 0.9}, "HSE06": {"program": "our DFT code", "charge": 2, "energy_eV": 0.43, "by_charge_with_fermi_level_at_valence_band_top_eV": {"+2": -1.16, "+1": -0.29}}, "rev-vdW-DF2": {"program": "VASP, shifted towards our DFT code", "charge": 2, "energy_eV": 1.44}, "agreement": {"on_the_sign": "they agree", "spread_eV": 1.01, "spread_as_percent_of_the_mean_size": 109}}, "explaining_quantities": {"about": "These are for the first supercell, and the charges that came out stable, except those whose energy is only an estimate. Each functional relaxes from the last one's structure, and stops once it's predicted to gain under 8 meV more (16 in r²SCAN, after its first step), so distances may be a few hundredths of an Å off its own minimum, or still the last one's. One k-point can split bonds that should be equal, by as much as 6% for a soft centre in a narrow gap, and so a splitting of that size doesn't show a real distortion. A guest's move off its site may be false too. Orbitals are Kohn–Sham ones at the supercell's one k-point, which misses the band edges, and count from that functional's own valence-band top with no correction for the cell's charge, so they aren't transition levels. The nearest atoms needn't all be bonded.", "host_band_edges_on_r²SCAN+rVV10's_structure_with_the_mean_potentials_aligned": {"r²SCAN+rVV10": {"valence_band_top_eV": 0.0, "conduction_band_bottom_eV": 1.07}, "HSE06": {"valence_band_top_eV": -0.29, "conduction_band_bottom_eV": 1.3}}, "host_static_permittivity_in_r²SCAN_principal_values": [9.4, 9.4, 9.9], "r²SCAN+rVV10": {"moments_and_shares": "within VASP's atomic spheres", "by_charge": {"+2": {"nearest_atoms_Å": {"Se": [2.7, 2.75, 2.76, 2.82, 2.96, 3.12], "Cd": [3.05, 3.05, 3.06]}, "largest_move_of_a_host_atom_Å": 0.43, "the_cell's_moment_μB": 4, "moment_on_the_guest_μB": 3.49, "highest_filled_orbital": {"eV": 0.28, "percent_on_the_guest": 66}, "lowest_empty_orbital": {"eV": 0.95, "percent_on_the_guest": 70}}, "+1": {"nearest_atoms_Å": {"Se": [2.82, 2.87, 2.89, 3.03, 3.05, 3.08], "Cd": [2.94, 2.97, 2.98]}, "largest_move_of_a_host_atom_Å": 0.29, "the_cell's_moment_μB": 5, "moment_on_the_guest_μB": 3.9, "highest_filled_orbital": {"eV": 1.26, "percent_on_the_guest": 81}, "lowest_empty_orbital": {"eV": 2.04, "percent_on_the_guest": 4}}}}, "HSE06": {"moments_and_shares": "Hirshfeld's and Voronoi's, in our DFT code", "by_charge": {"+2": {"nearest_atoms_Å": {"Se": [2.71, 2.73, 2.77, 2.81, 2.96, 3.13], "Cd": [3.05, 3.05, 3.06]}, "largest_move_of_a_host_atom_Å": 0.42, "the_cell's_moment_μB": 4, "moment_on_the_guest_μB": 3.81, "highest_filled_orbital": {"eV": -0.19, "percent_on_the_guest": 20}, "lowest_empty_orbital": {"eV": 1.91, "percent_on_the_guest": 60}}, "+1": {"nearest_atoms_Å": {"Se": [2.83, 2.86, 2.88, 3.05, 3.08, 3.11], "Cd": [2.95, 2.97, 2.98]}, "largest_move_of_a_host_atom_Å": 0.28, "the_cell's_moment_μB": 5, "moment_on_the_guest_μB": 4.42, "highest_filled_orbital": {"eV": 0.92, "percent_on_the_guest": 67}, "lowest_empty_orbital": {"eV": 2.56, "percent_on_the_guest": 3}}}}, "DD-RSH-CAM": {"moments_and_shares": "Hirshfeld's and Voronoi's, in our DFT code", "by_charge": {"+2": {"nearest_atoms_Å": {"Se": [2.72, 2.74, 2.79, 2.82, 2.94, 3.11], "Cd": [3.07, 3.07, 3.08]}, "largest_move_of_a_host_atom_Å": 0.44, "the_cell's_moment_μB": 4, "moment_on_the_guest_μB": 3.82, "highest_filled_orbital": {"eV": -0.28, "percent_on_the_guest": 1}, "lowest_empty_orbital": {"eV": 3.03, "percent_on_the_guest": 6}}, "+1": {"nearest_atoms_Å": {"Se": [2.84, 2.87, 2.89, 3.05, 3.07, 3.11], "Cd": [2.96, 2.98, 2.99, 3.54]}, "largest_move_of_a_host_atom_Å": 0.28, "the_cell's_moment_μB": 5, "moment_on_the_guest_μB": 4.52, "highest_filled_orbital": {"eV": 0.45, "percent_on_the_guest": 56}, "lowest_empty_orbital": {"eV": 3.08, "percent_on_the_guest": 3}}}}}, "structure": {"host": {"relaxed_in": "r²SCAN+rVV10", "relaxed_by": "our DFT code", "cell": {"a": 4.316, "c": 7.043}, "sites": [["Cd", "2b", "1/3", "2/3", 0], ["Se", "2b", "1/3", "2/3", 0.3757]], "starting_structure": "a measured one from the Crystallography Open Database"}, "defect_in_r²SCAN+rVV10": {"supercell_vectors_Å": [[8.633, 0.0, -7.043], [-4.316, 7.476, -7.043], [4.316, 7.476, 7.043]], "the_16_nearest_atoms_from_the_guest_by_charge_Å": {"+2": [["Se", 1.95, -1.12, 1.5], ["Se", -1.94, -1.16, 1.55], ["Se", -1.96, 1.08, -1.63], ["Se", 1.96, 1.13, -1.69], ["Se", 0.0, 2.47, 1.64], ["Cd", 0.0, 2.88, -1.01], ["Cd", 2.39, -1.51, -1.16], ["Cd", -2.38, -1.58, -1.1], ["Se", 0.01, -2.55, -1.8], ["Cd", -2.19, 1.3, 2.62], ["Cd", 2.22, 1.32, 2.62], ["Cd", 0.03, -2.63, 2.63], ["Cd", -4.23, 2.34, -0.83], ["Cd", 4.23, 2.39, -0.92], ["Cd", -2.08, 1.15, -4.35], ["Cd", 2.07, 1.26, -4.39]], "+1": [["Se", 0.01, 2.37, 1.53], ["Se", -2.08, -1.24, 1.54], ["Se", 2.1, -1.24, 1.54], ["Cd", -0.02, 2.7, -1.17], ["Cd", 2.36, -1.4, -1.14], ["Cd", -2.37, -1.41, -1.15], ["Se", 2.08, 1.18, -1.86], ["Se", -2.12, 1.17, -1.86], ["Se", 0.0, -2.46, -1.85], ["Cd", -2.21, 1.24, 2.52], ["Cd", 2.23, 1.25, 2.51], ["Cd", 0.01, -2.59, 2.52], ["Cd", 4.27, 2.44, -1.01], ["Cd", -4.31, 2.42, -1.02], ["Cd", 0.0, -4.99, -1.01], ["Cd", -2.15, 1.19, -4.52]]}}}, "notes": {"on all the methods": ["Charges from +4 to 0 were calculated, in a supercell of 48 atoms whose images lie 11.1 Å apart. There, at one mean-value k-point, away from Γ, VASP relaxed 57 defect structures with PBEsol, and then, with r²SCAN+rVV10, the best at each charge that the defect held. A relaxation stops, often at its first step in the second functional, once it is predicted to gain under 4 meV more in the first or 8 meV in the second (16 after its first step), and that gain is counted. One that runs out of steps may have up to 50 meV left. The size correction (after Kumagai and Oba) uses a static permittivity of 9.4 to 10.0 by axis. Of the structures in PBEsol, 20 began from random places, at charges of +3, +2 and +1. Where PBEsol left other forms near the best there, the lowest few were relaxed in r²SCAN+rVV10 too. Last, six in PBEsol began from the best structure of a nearby charge. That stage found no clearly lower state that is counted. Since the first supercell's size can decide between close structures, five more of them, at charges of +2 and +1, were relaxed in r²SCAN+rVV10 in a larger one too. No clearly lower state came of that.", "Only its likeliest places and some random ones were calculated, so a lower one may have been missed.", "A guest that takes a host atom's site, and leaves that atom between the others, can count as this defect too, but the search often misses such forms. The values aren't compared with those of the two as separate defects, which may cost less.", "Only the nearest neighbours are listed, so longer bonds may be left out.", "Every value leaves out spin–orbit coupling, which in r²SCAN+rVV10 narrows the host's gap by 0.12 eV (11%).", "The host was relaxed with its symmetry kept. On a coarser k-mesh that both codes took, VASP's gap with the supercell's PAW files differs from our DFT code's in HSE06 by −0.005 eV (−0.3%), and in DD-RSH-CAM by +0.011 eV (+0.5%).", "DD-RSH-CAM's share of exact exchange comes from the electronic permittivity in r²SCAN, and wasn't made self-consistent. Fitted to the screening in the random-phase approximation on r²SCAN's bands, its inverse range is 1.19 Å⁻¹.", "The search can still miss a lower structure. In 91 settled defects of a random sample, twelve further random starting structures at each charge that they held lowered the least energy at some Fermi level by over 0.1 eV in 11, in r²SCAN's first supercell. The median of those falls was 0.4 eV (17% of the gap), and the largest 1.9 eV. Counting unstable charges too, 27 of 424 states fell by over 0.1 eV. This record's values include no such further random structures.", "To scale any error here, 0.1 eV is 6.3% of this crystal's gap in HSE06. The tests and other runs of ours that the methods' notes cite mostly used earlier builds of the programs."], "on r²SCAN+rVV10": ["Aligned by the mean electrostatic potential, HSE06's valence-band top lies 0.29 eV below r²SCAN+rVV10's, and its conduction-band bottom 0.22 eV above r²SCAN+rVV10's, whose gap is 1.07 eV with the supercell's settings. Unless it is said below, a deep level stays put while those edges move, so its depth changes by that edge's shift.", "With r²SCAN+rVV10, VASP also relaxed the states that are stable or nearly so in a larger supercell, of 96 atoms whose images lie 14.1 Å apart, and corrected them likewise. That changed their energies by +0.22 eV at +3, +0.12 eV at +2 and +0.02 eV at +1. In that cell they and the perfect crystal were last relaxed with four k-points in place of one, which by itself changed their energies by up to 0.01 eV. The results include those changes, while the structures and the relaxation that follows a capture are the first cell's. Any other charge takes the change of the nearest one that was repeated. Counting from the valence-band top, the first cell alone gave (+2/+1) at 0.93 eV; (+1/0) not settled. A still larger cell might move (+2/+1) and the formation energy by up to as much again, either way.", "The level (+1/0) isn't given: a further electron may well be held like the one before it, but this method can't show how deeply. It isn't known whether the defect can turn negative.", "At a charge of +2, with four unpaired electrons and 95% of the atoms' spin on one Cr, it has 6 Se at 2.70 to 3.12 Å and 3 Cd at 3.05 Å. At a charge of +1, with five unpaired electrons and 96% of the atoms' spin on one Cr, it has 6 Se at 2.82 to 3.08 Å and 3 Cd at 2.94 to 2.98 Å.", "From its element at 0 K, whatever else that would form, it costs 0.02 eV less.", "At a charge of +1 the defect can capture a hole from the valence-band top, which frees 0.83 eV. The atoms then move, by 6.8 amu^½ Å in mass-weighted distance, and give 0.48 eV to phonons, so the emission peaks at 0.35 eV. Of that relaxation, 0.14 eV is the correction for the cell's size, mostly for the ions' polarisation beyond it. The motion and its forces are only those within the cell. By the forces that set off that motion, the phonons' mean energy is 14 meV, and so the Huang–Rhys factor is 34. That makes the band 0.19 eV wide at half its height in the cold, and 0.37 eV at 300 K. The two states' parabolas cross 0.06 eV up, which is the classical barrier to capture without light. Any error in HSE06's gap passes into these energies. Stiff modes rule the phonons' mean energy, so the Huang–Rhys factor is a lower bound. This isn't the light of a transition within Cr's own d or f shells, which wasn't calculated. By these energies so much of what the capture frees goes to phonons that it would hardly give light, so its peak and width are only for information. In our tests of an earlier version of this method in GaN, emission peaks were 0.15 to 0.9 eV too low, or 4 to 26% of its gap.", "At a charge of +2 at least one starting structure didn't settle, or moved atoms too far out for this cell, and is left out. Where Cr has a partly filled d or f shell, its levels are less sure, since r²SCAN misplaces such a shell.", "These further numbers aren't settled. By r²SCAN+rVV10's own states, at +4, +3, +2, +1 and 0, (+1/0) lies 0.88 eV inside the conduction band.", "These numbers aren't settled, and are only for information. With the Fermi level at the valence-band top, the formation energy came out at 1.73 eV or less at a charge of 0. A bound isn't a run's energy, but that of the next charge with a weakly bound carrier added.", "With the Fermi level less than 0.33 eV above the valence-band top its energy is below zero, so it would form until it had pushed the Fermi level back.", "The size correction reaches 1.8 eV in the first supercell, so the energy at a charge of +3 is less sure.", "The chemical potentials rest on energies at 0 K in r²SCAN+rVV10, by our DFT code, of the elements, the host and any competing phases, each relaxed within its symmetry and searched for lower magnetic states in small cells. Those phases were picked from lists of known and predicted crystals by earlier calculations and learned potentials' estimates, so one may have been missed. Unmeasured cells that seem to be only the host with a little of the guest weren't counted."], "on HSE06": ["Our DFT code then relaxed the perfect cell and four of the defect's structures in HSE06, on the same lattice but without dispersion forces. The perfect cell's atoms hardly moved. The valence-band top and the gap of 1.58 eV are HSE06's by our DFT code for the crystal's own cell, whose atoms were relaxed likewise, but on a k-mesh and with its symmetry kept. That hardly changed the gap.", "At each structure's end our DFT code searched for a lower electronic state, with the net spin free. The atoms were held in that search, so it can miss a state that is lower only once they have moved. For the states that count it found none more than 0.03 eV lower.", "With r²SCAN+rVV10, VASP also relaxed the states that are stable or nearly so in a larger supercell, of 96 atoms whose images lie 14.1 Å apart, and corrected them likewise. That changed their energies by +0.22 eV at +3, +0.12 eV at +2 and +0.02 eV at +1. In that cell they and the perfect crystal were last relaxed with four k-points in place of one, which by itself changed their energies by up to 0.01 eV. HSE06 wasn't run in that cell, and its energies at those charges are given the same changes. A still larger cell might move a level by up to as much again, either way. Any other charge takes the change of the nearest one that was repeated.", "As the Fermi level rises through the gap, the defect's charge goes from +2 to +1, then 0. (+2/+1) lies 0.87 eV above the valence-band top and 0.72 eV below the conduction-band bottom. (+1/0) isn't settled: at a charge of 0, a further electron may well be held like the one before it, but this method can't show by how much. It isn't known whether the defect can turn negative.", "Counting from the valence-band top, the study from r²SCAN+rVV10's energies, in the same gap, has (+2/+1) at 0.83 eV; (+1/0) not settled.", "At a charge of +2, with four unpaired electrons and 94% of the atoms' spin on one Cr, it has 6 Se at 2.71 to 3.13 Å and 3 Cd at 3.05 Å. At a charge of +1, with five unpaired electrons and 88% of the atoms' spin on one Cr, it has 6 Se at 2.83 to 3.11 Å and 3 Cd at 2.95 to 2.98 Å.", "The defect's own relaxation in HSE06 gained 0.01 eV at +3, 0.01 eV at +2, 0.01 eV at +1 and 0.02 eV at 0.", "At a charge of +1 the defect can capture a hole from the valence-band top, which frees 0.87 eV. The atoms then move, by 6.8 amu^½ Å in mass-weighted distance, and give 0.53 eV to phonons, so the emission peaks at 0.34 eV. Of that relaxation, 0.15 eV is the correction for the cell's size, mostly for the ions' polarisation beyond it. The motion and its forces are only those within the cell. By the forces that set off that motion, the phonons' mean energy is 16 meV, and so the Huang–Rhys factor is 33. That makes the band 0.22 eV wide at half its height in the cold, and 0.40 eV at 300 K. The two states' parabolas cross 0.05 eV up, which is the classical barrier to capture without light. Any error in HSE06's gap passes into these energies. Stiff modes rule the phonons' mean energy, so the Huang–Rhys factor is a lower bound. This isn't the light of a transition within Cr's own d or f shells, which wasn't calculated. By these energies so much of what the capture frees goes to phonons that it would hardly give light, so its peak and width are only for information. This hybrid's light, as it's calculated here, wasn't checked against measurement.", "At a charge of +2 at least one starting structure didn't settle, or moved atoms too far out for this cell, and is left out. Where Cr has a partly filled d or f shell, its levels are less sure, since its starting structures and spins come from semilocal functionals, and a hybrid too can misplace such a shell.", "These further numbers aren't settled. By HSE06's own states, at +3, +2, +1 and 0, (+1/0) lies 1.12 eV inside the conduction band."], "on DD-RSH-CAM": ["Our DFT code then relaxed the perfect cell and four of the defect's structures in DD-RSH-CAM, on the same lattice but without dispersion forces. The perfect cell's atoms hardly moved. The valence-band top and the gap of 2.10 eV are DD-RSH-CAM's by our DFT code for the crystal's own cell, whose atoms were relaxed likewise, but on a k-mesh and with its symmetry kept. That hardly changed the gap. DD-RSH-CAM's share of exact exchange falls from 100% at short range to 16% at long range, which is the inverse of the crystal's electronic permittivity, and is half way between at 0.4 Å.", "At each structure's end our DFT code searched for a lower electronic state, with the net spin free. The atoms were held in that search, so it can miss a state that is lower only once they have moved. For the states that count it found none more than 0.03 eV lower.", "With r²SCAN+rVV10, VASP also relaxed the states that are stable or nearly so in a larger supercell, of 96 atoms whose images lie 14.1 Å apart, and corrected them likewise. That changed their energies by +0.22 eV at +3, +0.12 eV at +2 and +0.02 eV at +1. In that cell they and the perfect crystal were last relaxed with four k-points in place of one, which by itself changed their energies by up to 0.01 eV. DD-RSH-CAM wasn't run in that cell, and its energies at those charges are given the same changes. A still larger cell might move a level by up to as much again, either way. Any other charge takes the change of the nearest one that was repeated.", "As the Fermi level rises through the gap, the defect's charge goes from +2 to +1, then 0. (+2/+1) lies 1.37 eV above the valence-band top and 0.73 eV below the conduction-band bottom. (+1/0) isn't settled: at a charge of 0, a further electron may well be held like the one before it, but this method can't show by how much. It isn't known whether the defect can turn negative.", "Counting from the valence-band top, the study from r²SCAN+rVV10's energies, in HSE06's gap of 1.6 eV, has (+2/+1) at 0.83 eV; (+1/0) not settled. That puts (+2/+1) 0.76 eV below HSE06's conduction-band bottom.", "At a charge of +2, with four unpaired electrons and 95% of the atoms' spin on one Cr, it has 6 Se at 2.72 to 3.11 Å and 3 Cd at 3.07 Å. At a charge of +1, with five unpaired electrons and 90% of the atoms' spin on one Cr, it has 6 Se at 2.84 to 3.11 Å and 3 Cd at 2.96 to 2.99 Å.", "The defect's own relaxation in DD-RSH-CAM gained 0.01 eV at +3, 0.01 eV at +2, 0.01 eV at +1 and 0.04 eV at 0.", "At a charge of +1 the defect can capture a hole from the valence-band top, which frees 1.37 eV. The atoms then move, by 6.7 amu^½ Å in mass-weighted distance, and give 0.56 eV to phonons, so the emission peaks at 0.81 eV. Of that relaxation, 0.17 eV is the correction for the cell's size, mostly for the ions' polarisation beyond it. The motion and its forces are only those within the cell. By the forces that set off that motion, the phonons' mean energy is 17 meV, and so the Huang–Rhys factor is 33. That makes the band 0.23 eV wide at half its height in the cold, and 0.41 eV at 300 K. The two states' parabolas cross 0.29 eV up, which is the classical barrier to capture without light. Any error in DD-RSH-CAM's gap passes into these energies. Stiff modes rule the phonons' mean energy, so the Huang–Rhys factor is a lower bound. This isn't the light of a transition within Cr's own d or f shells, which wasn't calculated. This hybrid's light, as it's calculated here, wasn't checked against measurement.", "At a charge of +2 at least one starting structure didn't settle, or moved atoms too far out for this cell, and is left out. Where Cr has a partly filled d or f shell, its levels are less sure, since its starting structures and spins come from semilocal functionals, and a hybrid too can misplace such a shell.", "These further numbers aren't settled. By DD-RSH-CAM's own states, at +3, +2, +1 and 0, (+1/0) lies 1.18 eV inside the conduction band."]}, "run_times": ["HSE06 single point, with a search for lower states, in our DFT code, 2 runs (48 to 49 atoms): 529 to 4,316 s each on 8 vCPUs (Intel Xeon).", "HSE06 relaxation, with a search for lower states, in our DFT code, 6 runs (48 to 49 atoms): 148 to 2,841 s each on 8 vCPUs (AMD EPYC, Intel Xeon).", "HSE06 band edges of the host in our DFT code (4 atoms): 16 s on 16 vCPUs (Intel Xeon).", "HSE06 relaxation of the host's own cell in our DFT code (4 atoms): 55 s on 8 vCPUs (Intel Xeon).", "DD-RSH-CAM single point, with a search for lower states, in our DFT code, 2 runs (48 to 49 atoms): 553 to 1,873 s each on 8 vCPUs (AMD EPYC, Intel Xeon).", "DD-RSH-CAM relaxation, with a search for lower states, in our DFT code, 5 runs (48 to 49 atoms): 525 to 4,459 s each on 8 vCPUs (Intel Xeon).", "DD-RSH-CAM band edges of the host in our DFT code (4 atoms): 17 s on 16 vCPUs (Intel Xeon).", "DD-RSH-CAM relaxation of the host's own cell in our DFT code (4 atoms): 51 s on 8 vCPUs (Intel Xeon).", "HSE06 single point of a reference in our DFT code (2 atoms): 29 s on 8 vCPUs (AMD EPYC).", "r²SCAN+rVV10 single point, with a search for lower states, in our DFT code, 3 runs (48 to 49 atoms): 109 to 422 s each on 8 vCPUs (Intel Xeon).", "r²SCAN+rVV10 single point of a reference in our DFT code (2 atoms): 6 s on 8 vCPUs (AMD EPYC)."]}